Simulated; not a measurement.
{"formula": "Na2CuSbS3", "space_group": "P2_1/c", "property": "phonon spectrum", "method": {"name": "harmonic phonons by finite displacements in r²SCAN", "program": "The DFT code for the forces and phonopy 4.13 for the interpolation, with our own scripts for the force constants and sums", "known_error": "In our tests of r²SCAN on insulators without moments, the highest optical frequency at Γ, without any longitudinal shift, was typically 1.3% from the measured one (91 crystals) and the entropy at 298 K 1.2% (62), with nine in ten within about 6 and 4%, but one soft polar mode was 30% too low."}, "notes": ["The force constants are from frozen waves at 8 distinct wavevectors, on a superlattice that is at least 11 Å across.", "The LO–TO splitting is from Born charges and ε∞ found by perturbation theory with r²SCAN.", "The optical frequencies at Γ are without the shift of the longitudinal modes.", "The sums over the modes are given whether or not the crystal survives to each temperature, and leave out anharmonicity and thermal expansion.", "An instability between the calculated wavevectors could be missed, as could a weak one to a uniform strain.", "The Debye temperature is that of a Debye spectrum with the same mean frequency, and can lie far from the usual one, which rests on the sound waves.", "The dispersion's lines are in the reciprocal axes of the conventional cell, and run from Γ up to the wave that doubles the primitive cell. A point with * is interpolated, which is least sure for the lowest branches, and can make a real mode imaginary. At ζ = 0 the longitudinal modes have their shift for that direction.", "Wavevectors q are in the reciprocal axes of the conventional cell.", "The values leave out spin–orbit coupling.", "The remaining notes are on the crystal's structure and ground state.", "r²SCAN puts Cu's and Ag's filled d levels too high, so such a compound's gap is typically 0.6 to 1.1 eV too narrow, and can close."], "structure": {"cell": {"a": 5.852, "b": 16.945, "c": 7.035, "beta": 117.46}, "sites": [["Na", "4e", 0.0718, 0.1145, 0.1179], ["Na", "4e", 0.3446, 0.0392, 0.6926], ["Cu", "4e", 0.3934, 0.2154, 0.9064], ["Sb", "4e", 0.2442, 0.6731, 0.0184], ["S", "4e", 0.1591, 0.5557, 0.8048], ["S", "4e", 0.2078, 0.1979, 0.5476], ["S", "4e", 0.4169, 0.6125, 0.3719]], "relaxed_in": "r²SCAN", "starting_structure": "a calculated one from the Materials Project"}, "values": {"has_imaginary_modes": false, "highest_frequency_cm-1": 361, "optical_frequencies_at_gamma_cm-1": [33, 38, 38, 50, 51, 58, 58, 61, 63, 67, 69, 72, 78, 78, 84, 85, 86, 86, 87, 91, 92, 94, 95, 99, 101, 102, 104, 104, 107, 111, 113, 118, 120, 122, 122, 127, 128, 141, 142, 145, 147, 158, 166, 169, 170, 173, 174, 177, 177, 182, 183, 184, 186, 191, 191, 196, 198, 204, 205, 207, 211, 267, 268, 268, 275, 280, 281, 294, 295, 303, 307, 312, 314, 316, 318, 319, 322, 340, 350, 356, 357], "highest_longitudinal_frequency_at_gamma_cm-1": 361, "frequencies_at_zone_boundary_cm-1": {"q = (0, 1/2, 0)": [21, 21, 22, 22, 36, 36, 50, 50, 56, 56, 61, 61, 70, 70, 78, 78, 83, 83, 86, 86, 88, 88, 90, 90, 96, 96, 100, 100, 101, 101, 106, 106, 114, 114, 119, 119, 122, 122, 128, 128, 142, 142, 148, 148, 161, 161, 171, 171, 172, 172, 178, 178, 182, 182, 185, 185, 193, 193, 198, 198, 205, 205, 213, 213, 268, 268, 276, 276, 281, 281, 296, 296, 306, 306, 314, 314, 318, 318, 322, 322, 352, 352, 360, 360], "q = (0, 0, 1/2)": [44, 44, 50, 50, 53, 53, 56, 56, 57, 57, 65, 65, 67, 67, 69, 69, 74, 74, 79, 79, 90, 90, 91, 91, 92, 92, 99, 99, 100, 100, 104, 104, 107, 107, 118, 118, 125, 125, 129, 129, 144, 144, 147, 147, 165, 165, 169, 169, 174, 174, 175, 175, 179, 179, 187, 187, 191, 191, 198, 198, 203, 203, 206, 206, 268, 268, 272, 272, 289, 289, 291, 291, 306, 306, 306, 306, 328, 328, 335, 335, 342, 342, 349, 349], "q = (0, 1/2, 1/2)": [45, 45, 48, 48, 52, 52, 57, 57, 59, 59, 64, 64, 66, 66, 68, 68, 76, 76, 77, 77, 90, 90, 90, 90, 96, 96, 97, 97, 98, 98, 106, 106, 106, 106, 118, 118, 124, 124, 130, 130, 144, 144, 147, 147, 165, 165, 168, 168, 174, 174, 175, 175, 179, 179, 186, 186, 191, 191, 200, 200, 201, 201, 206, 206, 270, 270, 270, 270, 290, 290, 290, 290, 306, 306, 306, 306, 328, 328, 337, 337, 340, 340, 350, 350], "q = (1/2, 0, 1/2)": [50, 50, 51, 51, 54, 54, 61, 61, 64, 64, 69, 69, 79, 79, 81, 81, 84, 84, 87, 87, 99, 99, 102, 102, 105, 105, 110, 110, 113, 113, 118, 118, 125, 125, 127, 127, 134, 134, 140, 140, 143, 143, 146, 146, 149, 149, 158, 158, 162, 162, 166, 166, 184, 184, 190, 190, 192, 192, 200, 200, 208, 208, 213, 213, 272, 272, 275, 275, 288, 288, 290, 290, 319, 319, 320, 320, 326, 326, 330, 330, 339, 339, 343, 343], "q = (1/2, 1/2, 1/2)": [50, 50, 52, 52, 55, 55, 57, 57, 68, 68, 68, 68, 79, 79, 81, 81, 84, 84, 88, 88, 99, 99, 100, 100, 108, 108, 109, 109, 113, 113, 118, 118, 125, 125, 127, 127, 134, 134, 140, 140, 143, 143, 146, 146, 149, 149, 157, 157, 163, 163, 165, 165, 184, 184, 191, 191, 191, 191, 199, 199, 210, 210, 212, 212, 272, 272, 275, 275, 289, 289, 289, 289, 318, 318, 320, 320, 327, 327, 328, 328, 340, 340, 343, 343], "q = (1/2, 0, 0)": [53, 54, 55, 56, 58, 65, 66, 68, 70, 70, 72, 72, 73, 74, 76, 77, 78, 81, 81, 88, 90, 96, 97, 99, 101, 105, 108, 112, 114, 118, 120, 122, 126, 126, 128, 128, 132, 137, 138, 139, 139, 141, 141, 148, 154, 155, 156, 158, 160, 163, 165, 167, 183, 186, 186, 187, 193, 195, 197, 198, 204, 209, 210, 214, 272, 272, 274, 274, 286, 286, 299, 300, 318, 320, 321, 323, 323, 326, 326, 327, 338, 341, 342, 342], "q = (1/2, 1/2, 0)": [53, 53, 58, 58, 60, 60, 66, 66, 70, 70, 73, 73, 75, 75, 77, 77, 78, 78, 83, 83, 92, 92, 99, 99, 106, 106, 108, 108, 116, 116, 121, 121, 126, 126, 128, 128, 134, 134, 137, 137, 142, 142, 145, 145, 155, 155, 157, 157, 161, 161, 166, 166, 183, 183, 187, 187, 193, 193, 198, 198, 206, 206, 213, 213, 272, 272, 275, 275, 286, 286, 299, 299, 318, 318, 322, 322, 324, 324, 327, 327, 340, 340, 342, 342]}, "dispersion_cm-1": {"(ζ, 0, 0)": {"ζ = 0": [0, 0, 0, 33, 38, 38, 50, 51, 58, 58, 62, 63, 67, 69, 72, 78, 78, 84, 85, 86, 86, 87, 91, 92, 94, 95, 99, 101, 104, 104, 104, 107, 111, 113, 118, 120, 122, 122, 127, 128, 141, 142, 145, 147, 160, 166, 169, 170, 173, 174, 177, 178, 182, 183, 184, 186, 191, 196, 198, 204, 205, 205, 207, 214, 267, 268, 275, 275, 280, 290, 294, 295, 303, 312, 314, 314, 318, 319, 322, 329, 340, 350, 356, 357], "ζ = 1/4*": [35, 35, 47, 48, 50, 51, 59, 60, 63, 63, 67, 69, 70, 73, 78, 79, 79, 81, 84, 86, 88, 90, 94, 98, 98, 101, 101, 104, 106, 112, 113, 113, 116, 119, 121, 122, 125, 125, 126, 130, 138, 142, 145, 149, 158, 165, 165, 166, 168, 169, 170, 171, 182, 184, 185, 186, 195, 198, 198, 202, 205, 208, 208, 211, 270, 273, 274, 274, 282, 286, 296, 298, 313, 315, 316, 317, 322, 323, 325, 329, 339, 345, 347, 349], "ζ = 1/2": [53, 54, 55, 56, 58, 65, 66, 68, 70, 70, 72, 72, 73, 74, 76, 77, 78, 81, 81, 88, 90, 96, 97, 99, 101, 105, 108, 112, 114, 118, 120, 122, 126, 126, 128, 128, 132, 137, 138, 139, 139, 141, 141, 148, 154, 155, 156, 158, 160, 163, 165, 167, 183, 186, 186, 187, 193, 195, 197, 198, 204, 209, 210, 214, 272, 272, 274, 274, 286, 286, 299, 300, 318, 320, 321, 323, 323, 326, 326, 327, 338, 341, 342, 342]}, "(0, ζ, 0)": {"ζ = 0": [0, 0, 0, 33, 38, 39, 51, 51, 58, 58, 61, 63, 67, 72, 74, 78, 82, 84, 85, 86, 86, 91, 92, 94, 94, 95, 99, 101, 102, 104, 104, 107, 111, 114, 118, 120, 122, 122, 127, 128, 141, 142, 147, 149, 158, 166, 169, 170, 173, 174, 177, 178, 182, 183, 184, 186, 191, 195, 196, 198, 204, 207, 211, 214, 267, 268, 275, 277, 280, 281, 295, 298, 303, 307, 314, 315, 316, 319, 321, 322, 350, 356, 357, 361], "ζ = 1/4*": [11, 11, 19, 30, 31, 45, 48, 53, 55, 59, 59, 63, 69, 71, 76, 78, 82, 84, 84, 86, 88, 90, 91, 92, 95, 95, 99, 101, 101, 103, 105, 107, 112, 115, 118, 120, 122, 122, 127, 128, 141, 142, 147, 148, 159, 164, 170, 171, 172, 174, 177, 178, 181, 183, 184, 185, 191, 194, 197, 198, 204, 206, 212, 214, 267, 268, 275, 276, 280, 281, 296, 298, 304, 307, 314, 315, 317, 318, 321, 322, 351, 354, 358, 360], "ζ = 1/2": [21, 21, 22, 22, 36, 36, 50, 50, 56, 56, 61, 61, 70, 70, 78, 78, 83, 83, 86, 86, 88, 88, 90, 90, 96, 96, 100, 100, 101, 101, 106, 106, 114, 114, 119, 119, 122, 122, 128, 128, 142, 142, 148, 148, 161, 161, 171, 171, 172, 172, 178, 178, 182, 182, 185, 185, 193, 193, 198, 198, 205, 205, 213, 213, 268, 268, 276, 276, 281, 281, 296, 296, 306, 306, 314, 314, 318, 318, 322, 322, 352, 352, 360, 360]}, "(0, 0, ζ)": {"ζ = 0": [0, 0, 0, 33, 38, 38, 50, 51, 58, 58, 62, 63, 68, 69, 72, 78, 78, 84, 85, 86, 87, 87, 91, 92, 94, 95, 99, 101, 104, 104, 104, 107, 113, 114, 119, 120, 122, 122, 127, 128, 141, 142, 145, 147, 158, 166, 169, 170, 173, 174, 177, 177, 182, 183, 185, 186, 191, 196, 197, 198, 204, 205, 207, 215, 267, 268, 275, 276, 280, 282, 294, 295, 303, 307, 312, 314, 318, 319, 322, 340, 345, 350, 356, 359], "ζ = 1/4*": [24, 30, 38, 45, 49, 50, 51, 52, 57, 58, 65, 67, 68, 71, 71, 73, 76, 76, 79, 80, 87, 87, 88, 92, 94, 94, 97, 100, 101, 102, 104, 107, 113, 114, 116, 120, 121, 123, 126, 129, 137, 139, 151, 151, 160, 167, 168, 169, 173, 174, 177, 177, 178, 180, 186, 186, 191, 196, 197, 199, 203, 204, 207, 209, 268, 271, 273, 273, 282, 286, 293, 295, 303, 305, 309, 310, 324, 325, 328, 342, 343, 345, 352, 353], "ζ = 1/2": [44, 44, 50, 50, 53, 53, 56, 56, 57, 57, 65, 65, 67, 67, 69, 69, 74, 74, 79, 79, 90, 90, 91, 91, 92, 92, 99, 99, 100, 100, 104, 104, 107, 107, 118, 118, 125, 125, 129, 129, 144, 144, 147, 147, 165, 165, 169, 169, 174, 174, 175, 175, 179, 179, 187, 187, 191, 191, 198, 198, 203, 203, 206, 206, 268, 268, 272, 272, 289, 289, 291, 291, 306, 306, 306, 306, 328, 328, 335, 335, 342, 342, 349, 349]}}, "density_of_states": {"bin_width_cm-1": 20, "percent_of_modes": [0, 1, 7, 11, 10, 10, 8, 6, 9, 9, 5, 0, 0, 5, 5, 5, 6, 4]}, "mean_frequency_cm-1": 166, "mean_frequency_by_element_cm-1": {"Na": 137, "Cu": 115, "Sb": 127, "S": 216}, "debye_temperature_of_the_mean_frequency_K": 319, "widest_gap_cm-1": 45, "branch_groups": [{"branches": 64, "range_cm-1": [0, 222], "kinetic_energy_percent": {"Na": 37, "S": 30, "Cu": 17, "Sb": 16}}, {"branches": 20, "range_cm-1": [267, 361], "kinetic_energy_percent": {"S": 83}}], "zero_point_energy_meV_per_atom": 30.9, "vibrational_free_energy_meV_per_atom": {"50 K": 30, "100 K": 25, "200 K": 4, "298 K": -27, "600 K": -168, "1000 K": -413}, "vibrational_entropy_J_per_K_mol_atoms": {"50 K": 4.7, "100 K": 13.2, "200 K": 26.5, "298 K": 35.5, "600 K": 52.3, "1000 K": 64.9}, "isochoric_heat_capacity_J_per_K_mol_atoms": {"50 K": 8.5, "100 K": 16.0, "200 K": 21.7, "298 K": 23.3, "600 K": 24.5, "1000 K": 24.8}, "isochoric_specific_heat_at_298_K_J_per_g_K": 0.499, "mean_on_site_force_constant_N_per_m": {"Na": 28, "Cu": 68, "Sb": 181, "S": 105}, "rms_displacement_along_one_axis_at_298_K_Å": {"Na": 0.17, "Cu": 0.144, "Sb": 0.11, "S": 0.126}, "rms_displacement_along_one_axis_at_0_K_Å": {"Na": 0.079, "Cu": 0.056, "Sb": 0.041, "S": 0.058}, "rms_displacement_by_axis_at_298_K_Å": {"Na": {"a": 0.154, "b": 0.196, "c": 0.159}, "Cu": {"a": 0.164, "b": 0.14, "c": 0.127}, "Sb": {"a": 0.106, "b": 0.106, "c": 0.119}, "S": {"a": 0.131, "b": 0.129, "c": 0.122}}}, "ground_state": {"method": "r²SCAN", "program": "dft", "energy_above_hull_meV_per_atom": 0, "magnetic_order": "none"}, "notes_on_the_results": {"notes": ["The zone's boundary is listed only where a wave doubles the cell. The softest mode there has 38% of its kinetic energy on Sb, 29% on S, 21% on Cu and 12% on Na."]}, "run_times": {"this_property": ["r²SCAN single point, 191 runs: from 17 s (28 atoms, 64 k-points) to 2.8 min (56 atoms, 32 k-points) on 16 vCPUs, summing to 3.0 h.", "r²SCAN DFPT permittivity and Born charges with their ground state (28 atoms, 24 k-points, 126-point k-mesh for the density and further k-points of its own for the field's response): 4.1 min on 16 vCPUs (AMD EPYC).", "phonopy, phonon spectrum and thermal properties from given force constants (28 atoms): 8 s on 4 vCPUs (AMD EPYC).", "phonopy, phonon density of states from given force constants (28 atoms): 3 s on 4 vCPUs (AMD EPYC).", "phonopy, phonon dispersion from given force constants (28 atoms): 2 s on 4 vCPUs (AMD EPYC).", "Together these used 49 vCPU-hours."]}}